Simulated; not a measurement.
{"formula": "LiBaSF", "space_group": "P4/nmm", "property": "orbital make-up of the electronic states", "method": {"name": "r²SCAN, with Löwdin's projections of the states", "program": "our DFT code", "known_error": "In our tests on 61 crystals, our DFT code and VASP agreed within 0.05 eV on a centre and 1 point on a share nine times in ten, but another choice of orbitals often changes a share by 10 to 60% of itself, and typically moves a centre by 0.1 eV, or by 0.3 for an early metal's d and 0.7 for a metal's p."}, "notes": ["Our DFT code projects the states on free atoms' orbitals, made orthogonal by Löwdin's method, and our own script averages over energy, so counts and shares are approximate.", "A shell's centre is the mean energy of the middle 80% of its filled states, over all its element's atoms, and its marks are the means around their 10% and 90% points. Its count includes its share of the bonds, so a formally empty shell has one too.", "What a shell has below the lowest energy that is counted, as in the 2s bands of N, O and F, is left out, so its count can be short.", "Energies are from the valence-band top, and states are counted down to −12 eV, or −17 for Ba 5p. A shell may have gaps between its marks, so its centre is a mean and needn't be a level. Weight in a distant band can pull a mark far out, and the centre too.", "The shares of the highest filled and the lowest empty state are means over any states that are degenerate with them. Those within 0.3 eV can differ, since a flatter band nearby can outweigh that state.", "The rest of the states lies in shells that aren't named, such as most elements' outer s, or in no orbital, as between the atoms. At the lowest empty state it is so large that the named shells are a poor description. Most metals' empty p shells aren't projected on, so their neighbours' counts and shares take in part of that weight.", "The empty d shell of Ba is projected on for the shares, and not for the counts.", "The d shell of Ba is wide enough to take in part of the neighbours' states, so its weight in the filled states can be too high.", "These states are calculated without spin–orbit coupling, which would split Ba 5p.", "The remaining notes are on the crystal's structure and ground state.", "The gap in r²SCAN is typically 20 to 30% too narrow, by our tests."], "structure": {"origin_choice": 2, "cell": {"a": 4.177, "c": 9.135}, "sites": [["Li", "2a", 0.75, 0.25, 0], ["Ba", "2c", 0.25, 0.25, 0.3264], ["S", "2c", 0.25, 0.25, 0.8521], ["F", "2b", 0.75, 0.25, 0.5]], "relaxed_in": "r²SCAN", "starting_structure": "a calculated one from the Alexandria database"}, "values": {"filled_shells": {"Ba 5p": {"electrons_per_atom": 5.9, "centre_eV": -11.42, "lower_mark_eV": -11.9, "upper_mark_eV": -10.1}, "S 3p": {"electrons_per_atom": 5.4, "centre_eV": -0.93, "lower_mark_eV": -1.7, "upper_mark_eV": -0.2}, "F 2p": {"electrons_per_atom": 5.8, "centre_eV": -3.96, "lower_mark_eV": -4.6, "upper_mark_eV": -3.5}}, "shares_within_0.3_eV_of_the_valence_band_top_percent": {"S 3p": 91, "Ba 5d": 5, "F 2p": 1, "the rest": 3}, "shares_within_0.3_eV_of_the_conduction_band_bottom_percent": {"Ba 5d": 69, "F 2p": 2, "S 3p": 1, "the rest": 29}, "shares_of_the_highest_filled_state_percent": {"S 3p": 93, "Ba 5d": 4, "F 2p": 1, "the rest": 2}, "shares_of_the_lowest_empty_state_percent": {"Ba 5d": 56, "F 2p": 2, "S 3p": 1, "the rest": 42}}, "ground_state": {"method": "r²SCAN", "program": "our DFT code", "energy_above_hull_meV_per_atom": 36, "magnetic_order": "none"}, "notes_on_the_results": {"notes": ["The highest energy at which Ba 5p holds most of the states is −11.08 eV, and the next band begins 0.45 eV above that."]}, "run_times": {"this_property": ["Our DFT code, r²SCAN single point with density of states, 2 runs (8 atoms, 108 k-points, 1,014-point k-mesh for the density of states): 7 to 8 s each on 16 vCPUs (Intel Xeon).", "Of these, the runs added for the analysis of the shells (methods run: r²SCAN) used 1.9 vCPU-minutes.", "Of these, the runs added for the analysis of the band edges (methods run: r²SCAN) used 2.1 vCPU-minutes.", "A calculation may also rest on runs that weren't added for it."]}}